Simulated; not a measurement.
{"formula": "Co4GaAl3", "space_group": "Pmmm", "property": "magnetic ground state among collinear orders", "method": {"name": "r²SCAN", "program": "dft", "known_error": "On metals of V to Ni other than oxides and halides in our tests, it told rightly whether a magnet has a net moment or is an antiferromagnet in 82 of 96, made strong magnets' net moments 14% too large on average, and gave moments to 13 of 22 that have no magnetic order. Its competing phases and elements may have used one too. Put on one zero, their energies agreed within 0.13 meV per atom in nine of ten, but about one magnetic run in fifty ended in another state."}, "notes": ["The moments are spins alone, and a site's is that within a sphere whose radius is about 0.4 of its atom's shortest bond.", "A label such as Co1 counts that element's sites, in the structure's order.", "The polarisation is averaged over about 0.1 eV.", "Moments that are too large can reverse the polarisation's sign, as they do in iron.", "r²SCAN can give a metal moments that are too large, or that the real one lacks, and can choose the wrong order."], "caution": "Some of these results are doubtful; see the notes after them.", "values": {"magnetic_order": "ferrimagnetic", "kind_of_order_is_decided_in_this_method": false, "net_moment_μB_per_formula_unit": 0.0, "site_moments_μB": {"Co1": 0.7, "Co2": 0.61, "Co3": -0.65}, "spin_polarisation_at_fermi_level_percent": 0, "list_of_orders": [{"order": "parallel spins (0.4 μB on only 1/4 of the Co)", "energy_meV_per_magnetic_atom": 0}, {"order": "spins opposed in all of the Co1–Co1 pairs at 2.84 Å and all at 4.00 Å (0.8 μB on only half of the Co)", "energy_meV_per_magnetic_atom": 2.3}, {"order": "spins opposed in none of the Co1–Co1 pairs at 2.84 Å and all at 4.00 Å (0.7 μB on only half of the Co)", "energy_meV_per_magnetic_atom": 3.0}]}, "structure": {"cell": {"a": 2.899, "b": 3.974, "c": 7.951}, "sites": [["Co", "1a", 0, 0, 0], ["Co", "1c", 0, 0, 0.5], ["Co", "2r", 0, 0.5, 0.25], ["Ga", "1f", 0.5, 0.5, 0], ["Al", "1h", 0.5, 0.5, 0.5], ["Al", "2s", 0.5, 0, 0.2519]], "relaxed_in": "r²SCAN", "starting_structure": "a calculated one from the Alexandria database"}, "ground_state": {"method": "r²SCAN", "program": "dft", "energy_above_hull_meV_per_atom": 0}, "notes_on_the_results": {"notes": ["Another order lies about as low in the rougher runs, and the net moment is small, so the kind of order isn't decided.", "By their coarse meshes of k-points, the list's energies can be several meV off.", "Spins are opposed in all of the Co1–Co3 pairs at 2.81 Å and in all of the Co2–Co3 pairs at 2.81 Å.", "This is the lowest state found from ten collinear starts. The list's distances and energies, per Co, are from rougher runs with fewer k-points, on the structure to which parallel spins first relaxed. The order that ends lowest has all of Co1–Co3 at 2.83 Å, none of Co1–Co1 at 2.84 Å and none at 4.00 Å opposed. The list leaves out further states, from +3.5 up."]}}